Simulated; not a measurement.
{"formula": "Zn3SeS2", "space_group": "Cc", "property": "point defect", "of": {"defect": "Zn vacancy", "site": ["Zn", "4a", 0.0152, 0.2437, 0.5009]}, "method": {"name": "r²SCAN supercell at one k-point, searched from several starting structures in PBEsol, corrected for its size, and set against HSE06's band edges", "program": "VASP 6.6.1, with our DFT code for the band edges and the permittivity, and pydefect 0.10.1 for the correction", "known_error": "This sort of defect wasn't checked systematically, but donors' levels deeper than 0.1 eV were 0.4 eV from measured ones on average, and anion vacancies' 0.6 eV, and localised holes were up to 0.8 eV too deep; formation energies were 0.5 eV off for Schottky and Frenkel pairs, nearly all in halides, and a like calculation of neutral oxygen vacancies was 0.8 eV off."}, "notes": ["Charges from +2 to −2 were calculated, in a supercell of 48 atoms whose images lie 10.3 Å apart. There, at one mean-value k-point, away from Γ, VASP relaxed 38 defect structures with PBEsol, and then, with r²SCAN, the best at each charge that the defect held. A relaxation stops, often at its first step in the second functional, once it is predicted to gain under 4 meV more in the first or 8 meV in the second, and that gain is counted. One that runs out of steps may have up to 50 meV left. The size correction (after Kumagai and Oba) uses a static permittivity of 8.9. Of three sites it is on the one that is lowest at a charge of −2, by 0.00 and 0.04 eV in PBEsol. Its other charges were started only there, and on another site its levels may differ.", "At a charge of 0 or above, the vacancy's holes can bond the anions around it in many ways. So further starting structures brought those anions together, or moved one towards the empty site. The most promising new structures, if any, were also relaxed in r²SCAN, and count where it finds them clearly lower. A still lower one isn't ruled out.", "The remaining notes are on the crystal's structure and ground state.", "The gap in r²SCAN is typically 20 to 30% too narrow, by our tests."], "caution": "Some of these results are doubtful; see the notes after them.", "structure": {"cell": {"a": 6.712, "b": 11.63, "c": 6.71, "beta": 109.46}, "sites": [["Zn", "4a", 0, 0.0828, 0], ["Zn", "4a", 0.0152, 0.2437, 0.5009], ["Zn", "4a", 0.0183, 0.4102, 0.0132], ["Se", "4a", 0.386, 0.0848, 0.1288], ["S", "4a", 0.3857, 0.2524, 0.6301], ["S", "4a", 0.3865, 0.417, 0.1297]], "relaxed_in": "r²SCAN", "starting_structure": "a calculated one from the Alexandria database"}, "values": {"host_band_gap_eV": 2.98, "stable_charges": [2, -1, -2], "transition_levels": [{"charges": "+2/-1", "above_valence_band_eV": null, "below_conduction_band_eV": null}, {"charges": "-1/-2", "above_valence_band_eV": 1.19, "below_conduction_band_eV": 1.79, "kind": "hole localised at the defect"}], "formation_energy_with_fermi_level_at_valence_band_top_eV": {"+2": 1.77, "+1": 2.98, "0": 2.71, "-1": 3.02, "-2": 4.21}, "formation_energy_with_fermi_level_in_mid_gap_eV": 1.22, "growth_for_these_energies": {"favours_the_defect": "most", "chemical_potentials_from_elements_at_0_K_eV": {"Zn": -1.7}, "in_equilibrium_with": ["the phases into which the crystal would decompose, in its place", "elemental Se", "solid ZnSe from the Materials Project"]}, "opposite_growth": {"chemical_potentials_from_elements_at_0_K_eV": {"Zn": 0.0}, "in_equilibrium_with": ["the phases into which the crystal would decompose, in its place", "elemental Zn"], "adds_to_formation_energy_eV": 1.7}, "unpaired_electrons": {"+2": 0, "-1": 1, "-2": 0}, "capture_of_a_carrier": {"charge_before": -1, "captures": "electron", "zero_phonon_line_eV": 1.79, "relaxation_energy_eV": 0.49, "mean_phonon_energy_meV": 20, "huang_rhys_factor": 24.2, "classical_barrier_to_nonradiative_capture_eV": 0.86, "emission_peak_if_radiative_eV": 1.3, "emission_width_at_300_K_eV": 0.38}}, "ground_state": {"method": "r²SCAN", "program": "our DFT code", "energy_above_hull_meV_per_atom": 6, "magnetic_order": "none"}, "notes_on_the_results": {"notes": ["Aligned by the mean electrostatic potential, HSE06's valence-band top lies 0.40 eV below r²SCAN's, and its conduction-band bottom 0.21 eV above r²SCAN's, whose gap is 2.37 eV with the supercell's settings. Unless it is said below, a deep level stays put while those edges move, so its depth changes by that edge's shift.", "The level (+2/−1) isn't settled, since if the localised hole comes out too deep, it comes out too near the valence band. The crossing (+2/−2) doesn't depend on that, and lies 0.61 eV above the valence-band top. At the level (−1/−2) the hole is localised on a single Se (one with 3 Zn neighbours). Its energy is taken from the orbital that it empties, in the distorted cell with that orbital filled, since r²SCAN would spread it out, and moves with the valence-band top from r²SCAN to HSE06.", "At a charge of −2, its 3 nearest S (at first 2.35 Å away) move about 0.05 Å inwards, and its nearest Se (at first 2.44 Å away) moves about 0.2 Å inwards. At a charge of +2, one Se atom nearby moves 2.9 Å, into the empty site, and then has 3 S at 2.43 to 2.47 Å. At a charge of −1 the defect has the localised hole. 62% of its orbital is on one Se, with 9% on another Se nearby. The first Se's 3 bonds to Zn, of 2.39 Å, lengthen by 0.08 Å. The Se moves 0.30 Å relative to those neighbours.", "At a charge of 0 it or the atoms near it can rearrange, but the best such structure that was found misses being stable by 0.11 eV where it comes nearest: its 3 nearest S (at first 2.35 Å away) move by up to 0.4 Å inwards, and its nearest Se (at first 2.44 Å away) moves about 0.65 Å inwards, and one S and one Se have formed a bond of 2.28 Å.", "These energies put the crystal 6 meV per atom above its competing phases of other formulas, which is within the functional's error, so it is taken as level with them, which narrows the chemical potentials' range or fixes them.", "At a charge of −1 the defect can capture an electron from the conduction-band bottom, which frees 1.79 eV. The atoms then move, by 4.2 amu^½ Å in mass-weighted distance, and give 0.49 eV to phonons, so the emission peaks at 1.30 eV. Of that relaxation, 0.13 eV is the correction for the cell's size, mostly for the ions' polarisation beyond it. The motion and its forces are only those within the cell. By the forces that set off that motion, the phonons' mean energy is 20 meV, and so the Huang–Rhys factor is 24. That makes the band 0.24 eV wide at half its height in the cold, and 0.38 eV at 300 K. The two states' parabolas cross 0.86 eV up, which is the classical barrier to capture without light. Any error in HSE06's gap passes into these energies. Stiff modes rule the phonons' mean energy, so the Huang–Rhys factor is a lower bound. In our tests in GaN, this method's emission peaks were 0.15 to 0.9 eV too low.", "These numbers aren't settled, and are only for information. Counted from the valence-band top, the runs put the level (+2/−1) at 0.42 eV.", "With the Fermi level less than 0.88 eV below the conduction-band bottom its energy is below zero, so it would form until it had pushed the Fermi level back.", "At a charge of +2 it has in effect become Se on Zn's site beside a vacancy of Se. No barrier to that change was calculated, so a plain vacancy may persist, with other levels. Only the nearest neighbours are listed, so longer bonds may be left out. HSE06 often makes so wide a gap too narrow, by a few tenths of an eV or, in the widest, by over 2 eV, so levels may lie further from one edge or both than is given, and one just inside the true gap may be missed. The edges' error also passes into the formation energies of charged states, and of those with a shallow or localised carrier."]}, "run_times": {"this_property": ["Our DFT code, r²SCAN single point (12 atoms, 36 k-points): 7 s on 4 vCPUs (Intel Xeon 6975P-C).", "Our DFT code, HSE06 single point with band energies (12 atoms, 36 k-points, bands at 1 k-point): 80 s on 16 vCPUs (AMD EPYC).", "Our DFT code, r²SCAN single point with band energies (12 atoms, 100 k-points, bands at 4 k-points): 27 s on 4 vCPUs (AMD EPYC).", "Our DFT code, r²SCAN DFPT Γ-point phonons, permittivity and Born charges with their ground state (12 atoms, 4×4×4 k-mesh, further k-points of its own for the field's response): 79 s on 16 vCPUs (AMD EPYC).", "pydefect, finite-size charge corrections, 37 runs: 2 to 4 s each on 4 vCPUs, summing to 83 s.", "Its runs, timed or not, include those on the perfect crystal, and any on an element, but not those behind its hull of competing phases."]}}